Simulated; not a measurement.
{"defect": "Au in place of Si", "passivant": "H", "place": "3.6 Å into the Si₀.₇₅Ge₀.₂₅ from interface 1, strained Si₀.₇₅Ge₀.₂₅(001) under SiO₂", "stack": "SiO₂ on strained Si₀.₇₅Ge₀.₂₅(001)", "series": ["H beside an impurity on one Si site of Si₀.₇₅Ge₀.₂₅ (at Si88) in a stack of SiO₂ on strained Si₀.₇₅Ge₀.₂₅(001), by the impurity"], "model": "The clean cell has 208 atoms and is 10.9 × 10.9 Å in the plane. It repeats 18 Å of Si₀.₇₅Ge₀.₂₅ and 12 Å of amorphous SiO₂, with no vacuum. In the plane the Si₀.₇₅Ge₀.₂₅ has r²SCAN's lattice constant of Si (a = 5.444 Å). The alloy is ordered, but its atoms that bond to the film's anions are all Si, and so are those that bear H. Its band edges are those of a 16-atom cell of another order, which in r²SCAN lay within 0.06 eV (about 10% of the gap) of the mean of six random 64-atom ones. The film is one small, fully bonded network of about 2.2 g/cm³, which stands in for the glass. The channel's atoms with one, two and three bonds to O number 2, 5 and 2 at interface 1, and 2, 5 and 0 at interface 2. The cell has the bonds of a model of SiO₂ on Si(001). That is one of 48 networks that were annealed by switching bonds under a model of springs, with six H atoms on chosen sorts of site. The learned potential PET-MAD relaxed the lowest, and r²SCAN chose among eight for a low energy, a clean gap, a small field in the channel and a usual density. The cell was aged until 47 anneals and pushes with PET-MAD proposed nothing that r²SCAN put 0.01 eV lower. r²SCAN then relaxed its atoms and its period. A real interface has many local structures, and this is only one. The disorder of so small a cell leaves a built-in field of about 0.5 V/nm in the film, in HSE06, which shifts its levels with depth. The alloy's order has two planes of pure Si and two of half Ge in turn, which a trend with depth will follow. The three planes beside interface 2 have no Ge.", "method": "Plane-wave PAW DFT in our DFT code, with waves that fade out about a cutoff of 510 eV and end at 561, the one k-point (¼, ¼, ¼) and 0.01 eV of Gaussian smearing. The meta-GGA r²SCAN and the screened hybrid HSE06 each relaxed all the atoms, at a fixed lattice. The learned potential PET-MAD, which knows no charge, relaxed 46 starts of the bare defect and 76 with the passivant, and proposed their forms. Rough neutral single points, and then the relaxed states' orbitals, suggested which charges could be stable with the Fermi level between about -0.2 and 1.2 eV on HSE06's scale below. No charge past ±4 was tried, nor past ±2 in a cell that differs from the clean one only by an O atom or an added H. r²SCAN relaxed the likeliest forms, and any that were built by rule, with the charge +3, +2, +1, 0, −1, −2 or −3 when bare and +4, +3, +2, +1, 0, −1 or −2 with the passivant. In each charge that the bare defect or the passivated one held, it also relaxed any new form among the lowest two that another learned potential found from those forms and 32 or more distortions. For the bare and the passivated defect that search had two rounds, whose starts and forms are counted together, repeats included. The second had more and other distortions, and handed up to twice as many forms to r²SCAN. HSE06 relaxed the lowest of them, and further starts. Each charge's lowest state was then solved again with a free spin and a search for lower electronic states. A charge counts only if it stays at the defect, and its periodic images are removed by this study's own solution of Komsa and Pasquarello's model for layered dielectrics. The single points are only of the charges that HSE06 holds. So small a cell can't show a shallow level. A layer's band edges are calculated apart, in the same functional on a k-mesh, and lined up by the potential at its inner atoms. They are the bulk material's, and lack a thin layer's confinement, though a monolayer's are those of the lone sheet. A crystal's have r²SCAN's shift from spin–orbit coupling, which nothing else has, and a glass's lie in the tails of its bands. No energy has vibrations or temperature.", "known_errors": "Against 10 measured activation energies of H₂'s reaction with dangling bonds and of the H's loss, with zero-point terms, HSE06 was 0.35 eV off on average (16% of their size). That missed our marks, but beat predicting no change between like cases. The others' mean misses were: HISS 0.36 eV (17%), r²SCAN 0.39 eV (18%). At the Si and Ge of a channel, its barriers counted from H₂ in the gas were on average 0.33 eV too low (21%), and its energies to free an H atom 0.48 eV too high (18%). Some of the measured barriers count from H₂ dissolved in the oxide, which could move that first error by 0.1 eV (6%) either way. Those are all in Si, SiGe, SiC or SiO₂, and no other material's, passivant's or step's energy was checked. r²SCAN's anharmonic X–H stretches were on average 2.6% from 12 measured ones, some of them on free surfaces. That failed our check, as it did no better between like cases than predicting no change. Against 10 measured levels of dangling bonds at Si and SiC under SiO₂, HSE06 was 0.58 eV off on average (28% of the gap). That failed our check, as it did no better between like cases than predicting no change. On Si its +1/0 levels were on average 0.31 eV too low (28%), and its 0/−1 levels 0.13 eV too high (12%). On SiC those of a C adatom over a second-layer C, which may not be the measured centre, were 2.01 eV too high (62%). Against 46 measured levels of main-group defects in bulk crystals, placed in the middle of such stacks' channels, HSE06 gave a value for 43, and was 0.13 eV off on average (7% of the gap). That missed our marks, but beat predicting no change between like cases. Against 24 measured levels of transition metals placed likewise, HSE06 was 0.18 eV off on average (13% of the gap). That passed our check. Against 9 measured levels in insulators, which are less surely assigned, HSE06 gave a value for 7, and was 0.54 eV off on average (8% of the insulator's calculated gap), mostly too low. That missed our marks, but beat predicting no change between like cases. Against 36 measured valence offsets at insulators, HSE06 was 0.73 eV off on average (36% of their size), mostly too low. That missed our marks, but beat predicting no change between like cases. HSE06's isotropic hyperfine couplings were a median of 22% from 9 measured ones. That missed our marks, but beat predicting no change between like cases. A 4×4 k-mesh moved r²SCAN's formation energies of seven defects by up to 0.03 eV (about 1%) in a stack on Si that is 12 Å wide, and a Si vacancy's by 0.18 eV (about 5%) in one of 11 Å. The search for forms had one round unless the method says two, and it can miss a lower one, above all in a glass. After one round, a harder search put some charge over 0.1 eV lower in r²SCAN in 18 of 70 random defects, by 0.55 eV on average (19% of those formation energies) and up to 1.3. After two, a third round did so in 8 of 50 others, by 0.47 eV on average (23% of those formation energies) and up to 1.0. A state with fewer than two unpaired electrons had our DFT code's light search for lower electronic states, and its standard one lowered none of 180 such states. In 139 defects, VASP's r²SCAN levels on the same structures differed by 0.02 eV on average (0.8% of the first layer's HSE06 gap). In 73 cases drawn at random, a wider search from another seed found a passivated form over 0.1 eV lower in r²SCAN for 21, by up to 3.44 eV (74% of its binding energy). In 69 cases, VASP's r²SCAN binding energy on the same structures differed by 0.03 eV on average (0.5%).", "notes": ["The lone interstitial: In HSE06's charge +1 it brings the new bonds Si55–H209 and Ge61–H209. In HSE06's charge −1 it brings the new bond Si64–H209.", "At a level outside the gap of Si₀.₇₅Ge₀.₂₅, one of the two charges would in time give its carrier to those bands. It stays at the defect here, since this thin cell's gap is wider or its own atoms hold it.", "Bare: In charge +1 the atoms ended in different forms in HSE06 and r²SCAN, so part of their difference is one of structure.", "With the passivant: In charge 0 the atoms ended in different forms in HSE06 and r²SCAN, so part of their difference is one of structure."], "conventions": "Edges, levels and orbitals count from each functional's own valence edge of Si₀.₇₅Ge₀.₂₅, where that layer comes nearest to the bare defect, though a lone interstitial inside that layer counts from the edge at its own place. A built-in field makes that edge vary with depth, which moves any energy that changes the charge. A binding energy is what it takes to remove the passivant, and a reaction energy is negative where passivation gives energy off. An energy at an edge or at mid-gap has the Fermi level there in Si₀.₇₅Ge₀.₂₅, and each defect in its lowest held charge. Atoms keep their numbers in the clean stack, added ones follow those, and z runs across the layers. Each near atom is at its periodic image nearest the defect, so a bond may cross the cell's edge. An IAO charge is an atom's charge in our DFT code's intrinsic atomic orbitals.", "band_edges_eV": {"HSE06": {"Si₀.₇₅Ge₀.₂₅": {"valence": 0.0, "conduction": 0.91}, "amorphous SiO₂": {"valence": -3.73, "conduction": 3.74}}, "HISS": {"Si₀.₇₅Ge₀.₂₅": {"valence": 0.0, "conduction": 1.17}, "amorphous SiO₂": {"valence": -4.25, "conduction": 4.29}}, "TASK": {"Si₀.₇₅Ge₀.₂₅": {"valence": 0.0, "conduction": 0.84}, "amorphous SiO₂": {"valence": -3.55, "conduction": 4.94}}, "r²SCAN": {"Si₀.₇₅Ge₀.₂₅": {"valence": 0.0, "conduction": 0.57}, "amorphous SiO₂": {"valence": -3.13, "conduction": 3.23}}, "G₀W₀ from HSE06, in the bulk crystal, on HSE06's scale, with no like correction to the defect's levels": {"known_error": "G₀W₀'s edges aren't shown to be better than the hybrids'. It has no vertex terms or vibrations, its gap of Si is 1.41 eV, or 26% over the 1.12 measured at room temperature, and a start from r²SCAN made seven crystals' gaps 6 to 15% narrower.", "Si₀.₇₅Ge₀.₂₅": {"valence": -0.55, "conduction": 0.63}}}, "binding_energy_eV": {"against a free H atom": {"with both in charge +1": {"HSE06": 1.96, "HISS": 2.03, "r²SCAN": 2.12}, "with both in charge 0": {"HSE06": 1.98, "HISS": 1.99, "r²SCAN": 2.15}, "with both in charge −1": {"HSE06": 1.86, "HISS": 1.92, "r²SCAN": 2.0}, "with both in charge −2": {"HSE06": 2.26, "HISS": 2.36, "r²SCAN": 2.24}, "at the valence edge": {"HSE06": 1.98, "HISS": 1.99, "r²SCAN": 2.15}, "at mid-gap": {"HSE06": 1.86, "HISS": 1.92, "r²SCAN": 2.0}, "at the conduction edge": {"HSE06": 1.9, "HISS": 2.02, "r²SCAN": 2.0}}, "against interstitial H, as found at one place 8.3 Å into the Si₀.₇₅Ge₀.₂₅": {"at the valence edge, where HSE06 gives that the charge +1": {"HSE06": 0.82, "r²SCAN": 1.1}, "at mid-gap, where HSE06 gives that the charge −1": {"HSE06": 1.15, "r²SCAN": 1.16}, "at the conduction edge, where HSE06 gives that the charge −1": {"HSE06": 0.74, "r²SCAN": 0.88}}}, "reaction_energy_at_mid-gap_eV": {"exchanging atoms with H₂ molecules": {"HSE06": 0.41, "HISS": 0.34, "r²SCAN": 0.34}}, "effect on the gap of Si₀.₇₅Ge₀.₂₅": {"bare, it has a deep level in the gap; with the passivant, it has a deep level in the gap": ["HSE06", "HISS", "TASK", "r²SCAN"]}, "lowest_held_charges_as_the_Fermi_level_rises_through_that_gap": {"bare": {"HSE06": ["0", "−1"], "HISS": ["0", "−1"], "TASK": ["0", "−1"], "r²SCAN": ["0", "−1"]}, "passivated": {"HSE06": ["0", "−1", "−2"], "HISS": ["0", "−1", "−2"], "TASK": ["0", "−1", "−2"], "r²SCAN": ["0", "−1"]}}, "charge_transition_levels_eV": {"bare": {"+1/0": {"HSE06": -0.13, "HISS": -0.05, "TASK": -0.37, "r²SCAN": -0.23}, "0/−1": {"HSE06": 0.22, "HISS": 0.41, "TASK": 0.01, "r²SCAN": 0.03}, "−1/−2": {"HSE06": 1.28, "HISS": 1.51, "TASK": 1.11, "r²SCAN": 0.92}}, "passivated": {"+1/0": {"HSE06": -0.16, "HISS": -0.01, "TASK": -0.35, "r²SCAN": -0.26}, "0/−1": {"HSE06": 0.35, "HISS": 0.48, "TASK": 0.2, "r²SCAN": 0.18}, "−1/−2": {"HSE06": 0.87, "HISS": 1.08, "TASK": 0.73, "r²SCAN": 0.68}}}, "agreement_of_the_functionals": {"spread_of_the_binding_energy_at_mid-gap": "0.14 eV, or 8% of HSE06's binding energy", "all_give_the_reaction_with_the_elements_one_sign": true}, "bare_at_mid-gap_in_HSE06": [{"charge": "−1", "net_spin_moment_mu_B": 0, "atoms": [{"atom": "Au209", "bonds_angstrom": {"Si96": 2.38, "Si75": 2.387, "Si80": 2.388, "Ge91": 2.474}, "bond_angles_degrees": [77.7, 105.9, 106.1, 114.8, 124.7, 126.6], "iao_charge": 0.65}, {"atom": "Si89", "bonds_angstrom": {"O107": 1.643, "Si83": 2.296, "Si86": 2.304, "Si96": 2.321}, "bond_angles_degrees": [96.4, 104.1, 111.0, 112.0, 113.3, 118.3], "iao_charge": 0.54, "iao_charge_in_the_clean_stack": 0.47}, {"atom": "Si104", "bonds_angstrom": {"O196": 1.643, "O144": 1.66, "Si96": 2.284, "Ge103": 2.448}, "bond_angles_degrees": [104.0, 105.4, 106.2, 107.3, 116.3, 118.1], "iao_charge": 1.06, "iao_charge_in_the_clean_stack": 1.03}, {"atom": "Si96", "bonds_angstrom": {"Si104": 2.284, "Si89": 2.321, "Au209": 2.38, "Si87": 2.417}, "bond_angles_degrees": [96.9, 98.6, 109.1, 110.5, 118.8, 120.3], "iao_charge": -0.26, "iao_charge_in_the_clean_stack": -0.08}, {"atom": "Ge103", "bonds_angstrom": {"Si105": 2.359, "Si125": 2.42, "Si104": 2.448, "Ge95": 2.604}, "bond_angles_degrees": [99.4, 101.4, 106.2, 109.7, 112.2, 126.7], "iao_charge": -0.35, "iao_charge_in_the_clean_stack": -0.24}], "new_bonds_angstrom": {"Si75–Au209": 2.39, "Si80–Au209": 2.39, "Si89–Si96": 2.32, "Ge91–Au209": 2.47, "Si96–Au209": 2.38, "Ge103–Si104": 2.45}, "broken_bonds_angstrom": {"Si89–Si104": 3.49, "Si96–Ge103": 3.77}, "largest_move_of_a_host_atom_angstrom": {"within 5 Å": 1.27, "beyond": 1.17}, "localised_orbitals": [{"eV": 0.1, "spin": "both", "filling": 1.0, "share_on_the_near_atoms": 0.67, "largest_shares": {"Au209": 0.14, "Ge91": 0.11, "Si80": 0.1, "Si75": 0.05}}], "included_correction_for_periodic_images_eV": 0.04}], "passivated_in_HSE06": [{"charge": "+1", "net_spin_moment_mu_B": 1, "atoms": [{"atom": "Au209", "bonds_angstrom": {"H210": 1.759, "Si80": 2.367, "Si75": 2.503, "Ge91": 2.6}, "bond_angles_degrees": [84.8, 95.5, 101.4, 102.0, 104.4, 159.4], "iao_charge": 0.65}, {"atom": "H210", "bonds_angstrom": {"Si96": 1.667, "Au209": 1.759}, "bond_angles_degrees": [98.3], "iao_charge": -0.15}], "new_bonds_angstrom": {"Si75–Au209": 2.5, "Si80–Au209": 2.37, "Ge91–Au209": 2.6, "Si96–H210": 1.67, "Au209–H210": 1.76}, "largest_move_of_a_host_atom_angstrom": {"within 5 Å": 0.37, "beyond": 0.23}, "hirshfeld_spins": {"Si75": 0.22, "Au209": 0.19, "Ge91": 0.06, "Si80": 0.04}, "hyperfine_couplings_MHz": [{"atom": "Si75", "isotope": "Si-29", "isotropic": -139.0, "principal_values": [-208.6, -104.7, -103.7]}, {"atom": "Au209", "isotope": "Au-197", "isotropic": -37.1, "principal_values": [-54.1, -50.7, -6.4]}, {"atom": "Si85", "isotope": "Si-29", "isotropic": -44.2, "principal_values": [-52.1, -41.1, -39.5]}, {"atom": "Si80", "isotope": "Si-29", "isotropic": -16.9, "principal_values": [-25.4, -12.9, -12.3]}], "localised_orbitals": [{"eV": -0.01, "spin": "down", "filling": 0.0, "share_on_the_near_atoms": 0.63, "largest_shares": {"Si75": 0.19, "Au209": 0.15, "Ge91": 0.09, "Si72": 0.04}}, {"eV": 0.05, "spin": "up", "filling": 0.0, "share_on_the_near_atoms": 0.61, "largest_shares": {"Ge91": 0.17, "Au209": 0.14, "Si80": 0.07, "Si96": 0.05}}, {"eV": 0.16, "spin": "down", "filling": 0.0, "share_on_the_near_atoms": 0.63, "largest_shares": {"Au209": 0.14, "Ge91": 0.14, "Si80": 0.09, "Si96": 0.06}}], "included_correction_for_periodic_images_eV": 0.01}, {"charge": "0", "net_spin_moment_mu_B": 0, "atoms": [{"atom": "Au209", "bonds_angstrom": {"H210": 1.738, "Si80": 2.364, "Si75": 2.43, "Ge91": 2.55}, "bond_angles_degrees": [87.7, 91.7, 100.8, 101.5, 113.8, 159.7], "iao_charge": 0.69}, {"atom": "H210", "bonds_angstrom": {"Si96": 1.708, "Au209": 1.738}, "bond_angles_degrees": [95.6], "iao_charge": -0.15}], "new_bonds_angstrom": {"Si75–Au209": 2.43, "Si80–Au209": 2.36, "Ge91–Au209": 2.55, "Si96–H210": 1.71, "Au209–H210": 1.74}, "largest_move_of_a_host_atom_angstrom": {"within 5 Å": 0.29, "beyond": 0.2}, "localised_orbitals": [{"eV": 0.52, "spin": "both", "filling": 0.0, "share_on_the_near_atoms": 0.64, "largest_shares": {"Au209": 0.15, "Ge91": 0.13, "Si80": 0.08, "Si96": 0.07}}], "included_correction_for_periodic_images_eV": 0.0}, {"charge": "−1", "net_spin_moment_mu_B": 1, "atoms": [{"atom": "Au209", "bonds_angstrom": {"H210": 1.629, "Si80": 2.39, "Si75": 2.403, "Si96": 2.421, "Ge91": 2.549}, "iao_charge": 0.79}, {"atom": "H210", "bonds_angstrom": {"Au209": 1.629}, "iao_charge": -0.2}], "new_bonds_angstrom": {"Si75–Au209": 2.4, "Si80–Au209": 2.39, "Ge91–Au209": 2.55, "Si96–Au209": 2.42, "Au209–H210": 1.63}, "largest_move_of_a_host_atom_angstrom": {"within 5 Å": 0.19, "beyond": 0.18}, "hirshfeld_spins": {"Ge91": 0.2, "Au209": 0.17, "Si96": 0.13, "Si81": 0.06}, "hyperfine_couplings_MHz": [{"atom": "Si96", "isotope": "Si-29", "isotropic": -67.9, "principal_values": [-109.6, -47.7, -46.5]}, {"atom": "Ge91", "isotope": "Ge-73", "isotropic": -58.2, "principal_values": [-84.8, -45.2, -44.8]}, {"atom": "Au209", "isotope": "Au-197", "isotropic": -15.3, "principal_values": [-32.5, -25.8, 12.5]}, {"atom": "Si90", "isotope": "Si-29", "isotropic": -5.5, "principal_values": [-21.3, 2.2, 2.5]}], "localised_orbitals": [{"eV": 0.28, "spin": "up", "filling": 1.0, "share_on_the_near_atoms": 0.6, "largest_shares": {"Ge91": 0.14, "Au209": 0.12, "Si96": 0.11, "Si81": 0.05}}, {"eV": 0.97, "spin": "down", "filling": 0.0, "share_on_the_near_atoms": 0.68, "largest_shares": {"Ge91": 0.18, "Au209": 0.14, "Si96": 0.11, "Si81": 0.05}}], "included_correction_for_periodic_images_eV": 0.05, "near_atoms_angstrom": {"Au209": [-0.01, -0.51, -0.56], "H210": [0.88, 0.52, 0.34], "Si96": [-1.57, 0.72, 0.82], "Si75": [1.29, 0.65, -2.22], "Ge91": [1.36, -2.18, 0.79], "Si104": [-0.38, 2.28, 1.99], "Si80": [-1.29, -1.96, -1.96], "Si83": [2.61, 1.97, -0.88], "Si89": [1.15, 3.2, 0.45], "Si87": [-2.83, 2.04, -0.68], "O196": [0.27, 1.52, 3.32], "Si99": [2.97, -0.93, 2.02], "Ge103": [-2.9, -0.3, 2.47], "O190": [2.25, -0.26, 3.32], "Si92": [3.92, 0.67, 0.56], "Si131": [0.89, 0.22, 4.04], "O191": [-0.16, -1.03, 4.08], "Si85": [-2.68, -3.3, -0.64], "Ge71": [-2.7, -0.65, -3.4]}}, {"charge": "−2", "net_spin_moment_mu_B": 0, "atoms": [{"atom": "Au209", "bonds_angstrom": {"H210": 1.624, "Si80": 2.375, "Si96": 2.384, "Si75": 2.394, "Ge91": 2.475}, "iao_charge": 0.81}, {"atom": "H210", "bonds_angstrom": {"Au209": 1.624}, "iao_charge": -0.19}], "new_bonds_angstrom": {"Si75–Au209": 2.39, "Si80–Au209": 2.37, "Ge91–Au209": 2.47, "Si96–Au209": 2.38, "Au209–H210": 1.62}, "largest_move_of_a_host_atom_angstrom": {"within 5 Å": 0.18, "beyond": 0.17}, "localised_orbitals": [{"eV": 0.46, "spin": "both", "filling": 1.0, "share_on_the_near_atoms": 0.6, "largest_shares": {"Si75": 0.18, "Au209": 0.16, "Ge91": 0.06, "Si96": 0.05}}, {"eV": 0.79, "spin": "both", "filling": 1.0, "share_on_the_near_atoms": 0.65, "largest_shares": {"Ge91": 0.14, "Au209": 0.14, "Si96": 0.13, "Si81": 0.06}}], "included_correction_for_periodic_images_eV": 0.17}], "hydrogen's_vibrations_in_r²SCAN": {"charge": "−1", "stretches_with_only_that_bond's_atoms_moving_per_cm": [{"bond": "Au209–H210", "length_angstrom": 1.632, "with_H": {"harmonic": 1862, "anharmonic_fundamental": 1757}, "with_D": {"harmonic": 1321, "anharmonic_fundamental": 1268}}], "harmonic_modes_of_its_H_with_all_other_atoms_held_per_cm": [502, 547, 1859], "their_zero_point_energy_eV": {"H": 0.18, "D": 0.128}}, "higher_forms_with_the_passivant": {"charge +1": {"r²SCAN": [{"eV_higher": 0.03, "net_spin_moment_mu_B": 1, "new_bonds_angstrom": {"Si75–Au209": 2.37, "Si80–Au209": 2.46, "Ge91–Au209": 2.59, "Si96–H210": 1.67, "Au209–H210": 1.74}}]}, "charge 0": {"r²SCAN": [{"eV_higher": 0.1, "net_spin_moment_mu_B": 0, "new_bonds_angstrom": {"Si75–Au209": 2.4, "Si80–Au209": 2.4, "Ge91–Au209": 2.59, "Si96–Au209": 2.43, "Au209–H210": 1.62}}, {"eV_higher": 0.14, "net_spin_moment_mu_B": 0, "new_bonds_angstrom": {"Si75–Au209": 2.38, "Si80–Au209": 2.42, "Ge91–H210": 1.75, "Si96–Au209": 2.43, "Au209–H210": 1.74}}]}, "charge −1": {"r²SCAN": [{"eV_higher": 0.1, "net_spin_moment_mu_B": 1, "new_bonds_angstrom": {"Si75–Au209": 2.39, "Si80–Au209": 2.4, "Ge91–Au209": 2.56, "Si96–Au209": 2.41, "Au209–H210": 1.62}}, {"eV_higher": 0.21, "net_spin_moment_mu_B": 1, "new_bonds_angstrom": {"Si75–Au209": 2.36, "Si80–Au209": 2.4, "Ge91–H210": 1.69, "Si96–Au209": 2.4, "Au209–H210": 1.76}}, {"eV_higher": 0.25, "net_spin_moment_mu_B": 1, "new_bonds_angstrom": {"Si75–Au209": 2.33, "Si80–Au209": 2.36, "Ge91–Au209": 2.45, "Si96–H210": 1.51, "Au209–H210": 1.92}}, {"eV_higher": 0.88, "net_spin_moment_mu_B": 1, "new_bonds_angstrom": {"Si75–Au209": 2.36, "Si80–Au209": 2.37, "Ge91–Au209": 2.49, "Si96–Au209": 2.3, "Si96–H210": 1.72, "Ge103–H210": 1.63}, "broken_bonds_angstrom": {"Si96–Ge103": 2.96}}]}, "charge −2": {"HSE06": [{"eV_higher": 0.12, "net_spin_moment_mu_B": 0, "new_bonds_angstrom": {"Si75–Au209": 2.34, "Si80–Au209": 2.4, "Ge91–Au209": 2.49, "Si96–H210": 1.77, "Au209–H210": 1.67}}], "r²SCAN": [{"eV_higher": 0.11, "net_spin_moment_mu_B": 0, "new_bonds_angstrom": {"Si75–Au209": 2.34, "Si80–Au209": 2.4, "Ge91–Au209": 2.5, "Si96–H210": 1.77, "Au209–H210": 1.67}}, {"eV_higher": 0.19, "net_spin_moment_mu_B": 0, "new_bonds_angstrom": {"Si75–Au209": 2.33, "Si80–Au209": 2.35, "Ge91–H210": 1.57, "Si96–Au209": 2.35, "Au209–H210": 1.87}}]}}, "charges_tried_and_not_held_with_the_passivant": {"HSE06": {"+2": "a hole lay in the stack's own filled states, wholly or in part"}, "r²SCAN": {"+4": "a hole lay in the stack's own filled states, wholly or in part", "+3": "a hole lay in the stack's own filled states, wholly or in part", "+2": "a hole lay in the stack's own filled states, wholly or in part"}}, "run_times": ["r²SCAN relaxation in our DFT code, 25 runs (208 to 209 atoms): 37 to 507 s each on 16 vCPUs (AMD EPYC, AMD EPYC 9755, AMD EPYC 9R45, Intel Xeon, Intel Xeon 6975P-C, Intel Xeon Platinum 8488C).", "search of the defect's forms with the learned potential PET-MAD, 6 runs (208 to 209 atoms): 126 to 410 s each on 16 vCPUs (AMD EPYC, Intel Xeon).", "r²SCAN single point with a search for lower states in our DFT code, 4 runs (208 to 209 atoms): 89 to 239 s each on 16 vCPUs (AMD EPYC, AMD EPYC 9R45, Intel Xeon 6975P-C).", "r²SCAN rough single points on the proposed forms in our DFT code, 18 runs (208 to 209 atoms): 25 to 177 s each on 16 vCPUs (AMD EPYC, AMD EPYC 9755, Intel Xeon, Intel Xeon 6975P-C).", "r²SCAN relaxation in our DFT code, 102 runs (208 to 209 atoms): 11 to 35 s each on one H100.", "relaxations with a learned potential, and not DFT, 22 runs (208 to 209 atoms): 4 to 16 s each on one shared H100.", "r²SCAN single point with a search for lower states in our DFT code, 10 runs (208 to 209 atoms): 12 to 23 s each on one H100.", "HSE06 relaxation in our DFT code, 8 runs (208 to 209 atoms): 219 to 1,357 s each on 16 vCPUs (AMD EPYC, AMD EPYC 9755, AMD EPYC 9R45, Intel Xeon, Intel Xeon 6975P-C).", "HSE06 single point with a search for lower states in our DFT code, 11 runs (208 to 209 atoms): 31 to 163 s each on one H100.", "HSE06 relaxation in our DFT code, 17 runs (208 to 209 atoms): 15 to 42 s each on one H100.", "HISS single point with a search for lower states in our DFT code, 8 runs (208 to 209 atoms): 48 to 69 s each on one H100.", "HISS single point with a search for lower states in our DFT code (208 atoms): 58 s on one H200.", "TASK single point with a search for lower states in our DFT code, 8 runs (208 to 209 atoms): 13 to 20 s each on one H100.", "TASK single point with a search for lower states in our DFT code (208 atoms): 91 s on 16 vCPUs (AMD EPYC).", "r²SCAN displacements of hydrogen in our DFT code (209 atoms): 995 s on 16 vCPUs (AMD EPYC 9755).", "HSE06 single point with a search for lower states in our DFT code, 3 runs (209 atoms): 539 to 1,024 s each on 32 vCPUs (AMD EPYC 9755, Intel Xeon)."]}